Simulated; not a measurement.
{"formula": "LaPdGa2Ge", "space_group": "Imm2", "property": "Bader charges", "method": {"name": "r²SCAN, with Bader's analysis of the density", "program": "our DFT code", "known_error": "In our tests on over 100 crystals, our DFT code's and VASP's mean charges of an element differed by 0.01 e in the median, and by about 0.3 e at most, in perchlorates, where our DFT code's match a calculation with all the electrons."}, "notes": ["Sites are numbered by element in the order of the structure's list, and are given only where an element's atoms differ by 0.05 e or more.", "A Bader charge is not an oxidation state: in a salt it's usually smaller, and in an alloy it also counts how the atoms share the space.", "Our own script averages the atoms' charges, and gives any maximum of the density on a bond between two like atoms of a non-metal or metalloid to those atoms.", "Electrons between the atoms, as in an electride, count as an atom's unless the density has a maximum there."], "structure": {"cell": {"a": 4.235, "b": 4.306, "c": 10.732}, "sites": [["La", "2a", 0, 0, 0], ["Pd", "2b", 0, 0.5, 0.2532], ["Ga", "2a", 0, 0, 0.6202], ["Ga", "2b", 0, 0.5, 0.7462], ["Ge", "2a", 0, 0, 0.3852]], "relaxed_in": "r²SCAN", "starting_structure": "a calculated one from the Alexandria database"}, "values": {"mean_charges_e": {"La": 1.49, "Pd": -0.77, "Ga": -0.05, "Ge": -0.62}, "charges_of_unlike_sites_e": {"Ga1": -0.17, "Ga2": 0.06}, "mean_basin_volumes_Å3": {"La": 22.3, "Pd": 20.8, "Ga": 17.1, "Ge": 20.6}}, "ground_state": {"method": "r²SCAN", "program": "our DFT code", "energy_above_hull_meV_per_atom": 13, "magnetic_order": "none"}, "run_times": {"this_property": ["Our DFT code, r²SCAN single point with Bader charges (5 atoms, 864 k-points): 33 s on 4 vCPUs (AMD EPYC)."]}}